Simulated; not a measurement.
{"series": "AlF3*, on the clean faces of conductors", "what_changes": "the face", "about": "These values are gathered from the members' own records, and the series may have further members that aren't given here. A pair of members is compared in the methods that have both. The methods disagree on it if two put it in opposite orders, each by more than any stated margin, and it's otherwise too close to tell if one is within that margin. Signs are counted likewise. A percentage is null where the mean size is within the margin. Agreement between methods doesn't show that they're right.", "quantities": [{"quantity": "the energy of AlF3(g) → AlF3*, in eV", "methods_and_checks": ["Plane-wave PAW DFT. rev-vdW-DF2 made the structures and vibrations, from starts that learned potentials proposed, and r²SCAN+rVV10, optB88-vdW and RPBE are single points on those structures. optB88-vdW is close kin to rev-vdW-DF2, so their agreement shows little, and RPBE has no dispersion, so it binds large fragments too weakly. A star marks what is adsorbed. Each fragment is alone in its cell on a clean face, where a film that grows is crowded and rough. Energies are electronic, with no zero-point energy unless they say so. Against 9 binding energies of H, O and small molecules on Ru, Rh and Ir, derived from measurements, the mean absolute error was 0.33 eV (29% of the mean size) in rev-vdW-DF2, 0.49 (43%) in r²SCAN+rVV10, 0.33 (29%) in optB88-vdW and 0.29 (25%) in RPBE. In rev-vdW-DF2, all of them were too strong. RPBE's error is mostly that of NH₃ and two alkanes, which it binds too weakly or not at all. In rev-vdW-DF2, 7 differences between them of over 0.2 eV (0.61 on average) were 25% off, and 100% had the right sign. So rev-vdW-DF2 missed our pass mark (0.2 eV and 25%, with differences under 50% off and 85% right in sign). Trends between faces are barely tested. No measured case had a halogen, a precursor or a large ligand, or was on Mo or a compound. In all 26 whole reactions that were checked against tabulated enthalpies (of metal halides, carbonyls and RuO₄), all four methods put the way from the gaseous precursor to the film too far uphill, by a mean 1.6 to 1.9 eV a molecule (47% to 57% of the mean size). Their spread doesn't show this error, and how it's shared among the steps is unknown."], "members": [{"member": "Al₃Ta(110)", "rev-vdW-DF2": -2.39, "r²SCAN+rVV10": -2.69, "optB88-vdW": -2.41, "RPBE": -1.81}, {"member": "Al₃Ti(110)", "rev-vdW-DF2": -2.15, "r²SCAN+rVV10": -2.41, "optB88-vdW": -2.16, "RPBE": -1.58}, {"member": "CoAl(110)", "rev-vdW-DF2": -1.86, "r²SCAN+rVV10": -2.05, "optB88-vdW": -1.92, "RPBE": -1.21}, {"member": "D0₂₃-ZrAl₃(110)", "rev-vdW-DF2": -2.29, "r²SCAN+rVV10": -2.56, "optB88-vdW": -2.31, "RPBE": -1.73}, {"member": "Ir(111)", "rev-vdW-DF2": -1.23, "r²SCAN+rVV10": -1.69, "optB88-vdW": -1.27, "RPBE": -0.48}, {"member": "IrAl(110)", "rev-vdW-DF2": -2.2, "r²SCAN+rVV10": -2.48, "optB88-vdW": -2.3, "RPBE": -1.54}, {"member": "Mo(110)", "rev-vdW-DF2": -1.94, "r²SCAN+rVV10": -2.28, "optB88-vdW": -1.98, "RPBE": -1.29}, {"member": "Mo(111)", "rev-vdW-DF2": -3.24, "r²SCAN+rVV10": -3.82, "optB88-vdW": -3.2, "RPBE": -2.52}, {"member": "Mo(321)", "rev-vdW-DF2": -2.65, "r²SCAN+rVV10": -3.08, "optB88-vdW": -2.66, "RPBE": -1.95}, {"member": "NiAl(100)", "rev-vdW-DF2": -2.73, "r²SCAN+rVV10": -3.11, "optB88-vdW": -2.79, "RPBE": -2.08}, {"member": "NiAl(110)", "rev-vdW-DF2": -1.89, "r²SCAN+rVV10": -2.2, "optB88-vdW": -1.95, "RPBE": -1.21}, {"member": "Ni₂Al₃(10-11)", "rev-vdW-DF2": -2.58, "r²SCAN+rVV10": -2.83, "optB88-vdW": -2.69, "RPBE": -2.05}, {"member": "Pt(111)", "rev-vdW-DF2": -1.0, "r²SCAN+rVV10": -1.37, "optB88-vdW": -1.07, "RPBE": -0.34}, {"member": "Rh(100)", "rev-vdW-DF2": -1.33, "r²SCAN+rVV10": -1.73, "optB88-vdW": -1.4, "RPBE": -0.68}, {"member": "Rh(111)", "rev-vdW-DF2": -1.26, "r²SCAN+rVV10": -1.69, "optB88-vdW": -1.32, "RPBE": -0.56}, {"member": "Rh(211)", "rev-vdW-DF2": -1.71, "r²SCAN+rVV10": -2.24, "optB88-vdW": -1.75, "RPBE": -0.88}, {"member": "RhAl(110)", "rev-vdW-DF2": -2.02, "r²SCAN+rVV10": -2.29, "optB88-vdW": -2.1, "RPBE": -1.35}, {"member": "Ru(0001)", "rev-vdW-DF2": -1.55, "r²SCAN+rVV10": -1.98, "optB88-vdW": -1.59, "RPBE": -0.83}, {"member": "RuAl(100)", "rev-vdW-DF2": -2.72, "r²SCAN+rVV10": -3.03, "optB88-vdW": -2.79, "RPBE": -2.13}, {"member": "RuAl(110)", "rev-vdW-DF2": -1.66, "r²SCAN+rVV10": -1.95, "optB88-vdW": -1.71, "RPBE": -0.97}, {"member": "W(110)", "rev-vdW-DF2": -1.97, "r²SCAN+rVV10": -2.36, "optB88-vdW": -2.0, "RPBE": -1.31}, {"member": "γ-TiAl(110)", "rev-vdW-DF2": -2.18, "r²SCAN+rVV10": -2.48, "optB88-vdW": -2.21, "RPBE": -1.66}], "agreement": {"margin": 0.05, "all methods but RPBE": {"on_each_member's_sign": {"agree": 22, "disagree": 0}, "on_each_pair's_order": {"agree": 207, "disagree": 2, "too_close_to_tell": 22}}, "all methods": {"on_each_member's_sign": {"agree": 22, "disagree": 0}, "on_each_pair's_order": {"agree": 205, "disagree": 5, "too_close_to_tell": 21}}, "r²SCAN+rVV10 against rev-vdW-DF2": {"on_each_member's_sign": {"agree": 22, "disagree": 0}, "on_each_pair's_order": {"agree": 210, "disagree": 1, "too_close_to_tell": 20}, "mean_difference": -0.353, "mean_absolute_difference_as_percent_of_the_mean_size": 17.4, "mean_absolute_difference_in_changes_between_members_as_percent_of_their_mean_size": 16.7}, "optB88-vdW against rev-vdW-DF2": {"on_each_member's_sign": {"agree": 22, "disagree": 0}, "on_each_pair's_order": {"agree": 218, "disagree": 0, "too_close_to_tell": 13}, "mean_difference": -0.0468, "mean_absolute_difference_as_percent_of_the_mean_size": 2.5, "mean_absolute_difference_in_changes_between_members_as_percent_of_their_mean_size": 5.6}, "RPBE against rev-vdW-DF2": {"on_each_member's_sign": {"agree": 22, "disagree": 0}, "on_each_pair's_order": {"agree": 218, "disagree": 1, "too_close_to_tell": 12}, "mean_difference": 0.654, "mean_absolute_difference_as_percent_of_the_mean_size": 32.3, "mean_absolute_difference_in_changes_between_members_as_percent_of_their_mean_size": 12.6}}}]}